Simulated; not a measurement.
{"material": "amorphous W₆₈Al₁₄B₁₂Zr₆", "nominal_atomic_percent": {"Al": 14.0, "B": 12.0, "W": 68.0, "Zr": 6.0}, "how_its_cells_were_made": "The learned potential PET-MAD-S 1.6 cooled 6 melts of about 100 atoms (starting temperature 4500 K) at 120 K/ps, with its pressure corrected to DFT's, to 45% of their starting temperature, and then to 300 K in a few ps. VASP, in r²SCAN at one k-point, without spin, then relaxed each glass's atoms and volume at 0 K. So fast a quench leaves more disorder than a real glass has, and the composition may really crystallise or unmix.", "cell": "Number 1 of 6. One cell's values scatter about the glass's.", "atoms_in_the_cell": {"Al": 14, "B": 12, "W": 68, "Zr": 6}, "structure": {"method": "A learned potential's quench, relaxed in r²SCAN by VASP.", "cubic_cell_side_angstrom": 11.517, "positions_angstrom": {"Al": [[3.83, 10.93, 7.1], [8.57, 2.22, 7.57], [5.98, 2.43, 3.29], [9.95, 0.44, 0.97], [6.97, 1.41, 9.33], [1.56, 7.66, 5.93], [4.01, 2.33, 8.1], [2.96, 0.2, 0.45], [0.72, 1.46, 1.72], [1.33, 5.46, 4.19], [3.12, 7.34, 11.5], [4.89, 9.45, 11.28], [7.1, 8.1, 10.97], [3.31, 1.4, 5.53]], "B": [[9.63, 8.05, 4.28], [6.51, 7.94, 7.92], [11.4, 1.95, 9.12], [0.25, 4.34, 5.67], [8.98, 11.37, 4.75], [7.22, 11.4, 5.23], [1.61, 10.25, 3.48], [7.03, 3.54, 6.63], [8.47, 9.16, 0.62], [7.38, 4.3, 5.08], [2.79, 1.26, 9.92], [0.58, 10.03, 9.74]], "W": [[10.97, 11.21, 8.13], [1.28, 5.24, 11.24], [3.66, 6.02, 5.6], [0.39, 8.48, 3.74], [7.81, 7.19, 1.98], [7.83, 2.34, 0.55], [2.82, 10.41, 9.76], [6.6, 9.65, 1.84], [2.25, 3.59, 6.33], [7.93, 2.02, 5.02], [0.87, 7.03, 1.63], [10.99, 2.9, 11.33], [8.04, 6.32, 4.51], [3.16, 7.19, 3.38], [0.7, 0.68, 10.58], [8.13, 6.42, 9.11], [10.27, 6.23, 2.83], [7.95, 4.24, 2.61], [3.23, 3.08, 3.34], [9.91, 2.48, 2.62], [2.55, 2.77, 0.41], [8.41, 9.24, 8.81], [0.74, 8.0, 10.61], [8.73, 3.64, 9.79], [4.84, 1.84, 10.67], [9.88, 4.1, 4.67], [2.34, 6.76, 9.08], [1.63, 1.12, 7.74], [6.28, 6.0, 6.64], [1.25, 11.05, 5.57], [0.45, 4.09, 2.12], [11.05, 11.4, 3.43], [10.69, 6.59, 5.58], [6.91, 5.26, 11.35], [10.44, 1.2, 5.75], [8.39, 7.93, 6.54], [6.1, 9.54, 6.32], [5.63, 8.1, 4.01], [10.05, 10.01, 10.69], [7.86, 9.46, 4.26], [3.05, 5.17, 1.7], [6.31, 3.98, 8.7], [9.44, 1.0, 9.89], [3.89, 5.06, 7.95], [7.5, 11.14, 11.37], [9.54, 4.97, 0.55], [8.49, 11.08, 6.95], [9.81, 7.48, 11.34], [3.25, 9.32, 4.95], [4.12, 4.71, 10.56], [5.0, 3.49, 5.77], [6.06, 1.14, 6.81], [0.78, 2.44, 4.45], [8.82, 4.94, 7.08], [1.69, 9.48, 7.76], [10.45, 9.67, 5.78], [7.93, 0.45, 2.79], [10.88, 5.31, 9.5], [4.15, 8.06, 7.36], [1.73, 3.38, 9.38], [11.03, 3.18, 7.42], [5.35, 6.79, 9.51], [5.3, 6.97, 1.16], [5.3, 0.65, 1.44], [5.32, 3.58, 1.08], [9.77, 9.31, 2.36], [2.63, 0.52, 3.1], [0.94, 5.57, 7.32]], "Zr": [[0.75, 10.02, 1.06], [5.52, 5.23, 3.49], [5.88, 10.34, 8.95], [3.59, 9.48, 2.07], [10.83, 7.92, 8.26], [5.21, 11.3, 4.13]]}}, "density": {"method": "The volume that VASP's r²SCAN gave after the learned potential's quench.", "known_error": "Against 31 measured amorphous metals it was 3% high on average, and its root-mean-square error in a change was 9%.", "g_per_cm3": 14.7}, "resistivity": {"method": "Calculated by the Kubo–Greenwood formula, in r²SCAN without spin, by our plane-wave PAW DFT code, at 500 eV on a shifted 3×3×3 mesh. The formula's delta function is broadened to a half-width of 0.1 eV at 1/e of its height. The conductivity is averaged over the axes. The structure is VASP's relaxed one, with no thermal motion, so the temperature enters only by the Fermi function. Spin–orbit coupling, localisation beyond the cell, and a real sample's impurities, voids and surfaces are left out.", "known_error": "It narrowly missed our bar on 93 measured amorphous metals with under 40% of Mn, Fe and Co. It was about 10% low on average, and the root-mean-square error of the logarithm was 26% (32% among films), against 53% for one constant. By a split made afterwards, the 71 that are based on transition metals give 21% against 28%, with 83% of clearly different pairs in the right order, where our bar is 85%. All ten that measure over 300 µΩ cm came out at 0.4 to 0.7 of that. Only one of the 93 held nitrogen, and none was a boride or phosphide of an early transition metal.", "cautions": ["Some of these results are doubtful; see the notes after them."], "at_300_k_microohm_cm": 173.0, "at_other_broadenings_microohm_cm": {"0.05 eV": 182.0, "0.2 eV": 171.0, "0.4 eV": 165.0}, "notes_on_the_results": {"cautions": ["In this cell, the program found no broadening at which the conductivity is level at 300 K.", "Among the checked alloys that were calculated at 100 to 200 µΩ cm, one constant did as well as this method (22%), so a small difference from another such alloy may not be real."]}}, "density_of_states": {"method": "Our sums over the same levels, in r²SCAN without spin, by our plane-wave PAW DFT code, each broadened by exp(−x²/s²) with s = 0.15 eV, and counting both spins.", "known_error": "It wasn't checked against measurements. A measured Sommerfeld coefficient is larger than the bare one, by the electrons' coupling to vibrations and spins.", "at_the_fermi_level_per_ev_and_atom": 0.55}, "run_times": ["r²SCAN ground state and Kubo–Greenwood sums in our DFT code (100 atoms): 163 s on 16 vCPUs (AMD EPYC)."]}